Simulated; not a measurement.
{"formula": "SrCa3N2I2", "space_group": "P3m1", "property": "band gap", "method": {"name": "HSE06, without phonons or spin–orbit coupling, but for the values that name the coupling", "program": "dft", "known_error": "In our tests on 150 semiconductors to which it gave 1 to 4 eV, HSE06 missed the measured gap by 0.3 eV on average, and was up to about 1 eV too narrow in ionic ones."}, "notes": ["The change that spin–orbit coupling makes to the gap is from HSE06 made self-consistent with it.", "In our tests on 16 gaps under 4 eV, HSE06 with the coupling was 0.2 eV narrower than measured on average, and it can be 1 eV narrower in an ionic crystal."], "structure": {"cell": {"a": 3.855, "c": 14.779}, "sites": [["Sr", "1a", 0, 0, 0], ["Ca", "1a", 0, 0, 0.3405], ["Ca", "1b", "1/3", "2/3", 0.5007], ["Ca", "1b", "1/3", "2/3", 0.8287], ["N", "1c", "2/3", "1/3", 0.4204], ["N", "1c", "2/3", "1/3", 0.9087], ["I", "1a", 0, 0, 0.6645], ["I", "1b", "1/3", "2/3", 0.1767]], "relaxed_in": "r²SCAN", "starting_structure": "a calculated one from the Open Quantum Materials Database"}, "values": {"band_gap_eV": 3.23, "gap_type": "indirect", "valence_top_at": "K", "conduction_bottom_at": "Γ", "least_direct_gap_eV": 3.3, "least_direct_gap_at": "Γ", "band_gap_with_spin_orbit_eV": 3.15, "gap_type_with_spin_orbit": "direct, or nearly so", "least_direct_gap_with_spin_orbit_eV": 3.15}, "ground_state": {"method": "r²SCAN", "program": "dft", "energy_above_hull_meV_per_atom": 10, "band_gap_eV": 2.61, "band_gap_with_spin_orbit_eV": 2.6, "magnetic_order": "none"}, "run_times": {"this_property": ["HSE06 single point, 2 runs (8 atoms): 10 s (36 k-points) and 18 s (72 k-points) on 16 vCPUs (Intel Xeon).", "HSE06+SOC single point (8 atoms, 36 k-points): 69 s on 16 vCPUs (Intel Xeon).", "Together these used 26 vCPU-minutes."]}}